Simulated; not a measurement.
{"formula": "Ag3Au4Al2", "space_group": "C2/m", "property": "plasma frequency and Fermi velocity", "method": {"name": "r²SCAN", "program": "The DFT code and BoltzTraP2 26.3.1", "known_error": "In our tests on 28 metals, its plasma frequencies missed the measured ones by 13% in the median and were mostly too high, most of all in the magnets Fe and FeSn, at 1.7 and 2.6 times the measured."}, "notes": ["BoltzTraP2 interpolated the bands from 985 irreducible k-points. The sums over the Fermi surface are at 300 K, without spin–orbit coupling. The plasma frequency is Drude's, unscreened. All electrons are taken to have one mean free path λ, which isn't calculated. Correlations that make electrons heavier are left out."], "values": {"plasma_frequency_eV": 7.22, "rms_fermi_velocity_1e5_m_per_s": 11.6, "resistivity_times_mean_free_path_1e-16_ohm_m2": 11.3, "lowest_plasma_frequency_eV": 5.51, "highest_plasma_frequency_eV": 7.95, "resistivity_times_mean_free_path_along_best_axis_1e-16_ohm_m2": 9.61, "resistivity_times_mean_free_path_along_worst_axis_1e-16_ohm_m2": 17.5}, "structure": {"cell": {"a": 7.861, "b": 4.506, "c": 8.541, "beta": 90.05}, "sites": [["Ag", "2a", 0, 0, 0], ["Ag", "4i", 0.3338, 0, 0.4821], ["Au", "4i", 0.001, 0, 0.3285], ["Au", "4i", 0.3328, 0, 0.1441], ["Al", "4i", 0.3347, 0, 0.8097]], "relaxed_in": "r²SCAN", "starting_structure": "a calculated one from the Alexandria database"}, "ground_state": {"method": "r²SCAN", "program": "dft", "energy_above_hull_meV_per_atom": 52, "magnetic_order": "none"}, "notes_on_the_results": {"notes": ["The plasma frequency is 7.95 eV along a, 7.92 along b and 5.51 along c, with a root mean square of 7.22. On their own k-mesh, these sums have 0.25 states per eV and atom at the Fermi level.", "The resistivity times λ is 9.61 × 10⁻¹⁶ Ω m² along a, 9.66 along b and 17.5 along c, with a harmonic mean of 11.3.", "The remaining notes are on the crystal's structure and ground state.", "The crystal's structure is within 0.1 Å of space group P-3m1."]}, "run_times": {"this_property": ["r²SCAN single point with band energies, 5 runs (9 atoms, 324 k-points): from 13 s (bands at 141 k-points) to 31 s (bands at 985 k-points) on 16 vCPUs (Intel Xeon), summing to 1.9 min.", "BoltzTraP2, band interpolation and Boltzmann transport, 3 runs (9 atoms, 6 bands): from 19 s (141 irreducible k-points) to 27 s (985 irreducible k-points) on 4 vCPUs (AMD EPYC), summing to 66 s.", "Together these used 35 vCPU-minutes."]}}